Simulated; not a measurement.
{"formula": "La3YZr4O14", "space_group": "R-3m", "property": "quasiparticle band gap", "method": {"name": "G₀W₀ from r²SCAN, without phonons or spin–orbit coupling, but for the values that name the coupling", "program": "dft", "known_error": "In our tests on 47 oxides of early transition metals, G₀W₀ from r²SCAN was nearly always too wide: by 0.3 eV on average against ten band gaps, and by 1.2 against 37 edges of absorption. With Ti, V or Cr that is probably partly because our basis is incomplete."}, "notes": ["r²SCAN puts the empty f levels of La among the d levels and mixes the two, which GW on fixed orbitals can't undo. Where those states form the conduction bottom, the gap can come out too wide. In our tests on eleven such crystals, a start from HSE06 gave from 0.7 eV less to 0.5 more than one from r²SCAN, and 0.2 less in the median, where in other wide gaps it gives 0.2 to 0.5 more.", "For the gap with spin–orbit coupling, each band edge is moved as the coupling moves it in r²SCAN.", "Excitons absorb light below this gap: by some tens of meV in a covalent semiconductor, by up to several tenths of an eV in an oxide, and by 1 to 4 eV where molecular ions or separate groups, such as NO₂⁻ or VO₄³⁻, hold them.", "The DFT code gives the quasiparticle levels, and our own scripts extrapolate them in plane waves and k-points and interpolate them onto a denser mesh of k-points.", "Coordinates of k are in the reciprocal axes of the conventional cell."], "caution": "Some of these results are doubtful; see the notes after them.", "structure": {"cell": {"a": 7.594, "c": 18.588}, "sites": [["La", "9d", 0.5, 0, 0.5], ["Y", "3a", 0, 0, 0], ["Zr", "3b", 0, 0, 0.5], ["Zr", "9e", 0.5, 0, 0], ["O", "6c", 0, 0, 0.119], ["O", "18h", 0.1389, 0.8611, 0.4445], ["O", "18h", 0.1402, 0.8598, 0.6933]], "relaxed_in": "r²SCAN", "starting_structure": "a guess, made by putting other elements into another crystal's structure, and relaxing or resizing it with learned potentials"}, "values": {"band_gap_eV": 5.73, "gap_type": "indirect, but nearly direct", "valence_top_at": "zone-boundary point k = (0, 0.5, 1)", "conduction_bottom_at": "Γ", "least_direct_gap_eV": 5.76, "least_direct_gap_at": "Γ", "numerical_error_eV": 0.08, "quasiparticle_weight_at_valence_top": 0.77, "quasiparticle_weight_at_conduction_bottom": 0.82, "gap_between_the_same_states_in_r²SCAN_eV": 4.28, "gap_between_the_same_states_with_bare_exchange_eV": 14.0, "band_gap_with_spin_orbit_eV": 5.73, "gap_type_with_spin_orbit": "direct, or nearly so", "valence_top_with_spin_orbit_at": "Γ", "least_direct_gap_with_spin_orbit_eV": 5.73}, "ground_state": {"method": "r²SCAN", "program": "dft", "energy_above_hull_meV_per_atom": 16, "band_gap_eV": 4.26, "magnetic_order": "none"}, "notes_on_the_results": {"notes": ["Those differ slightly, which adds to the error of any difference between the runs, and can by itself fail a check.", "Other k-points, in another valley or along a flat band, lie so near an edge in energy that whether the gap is direct is too close to tell. Taken at face value, the valence band is 0.03 eV lower at Γ than at the zone-boundary point k = (0, 0.5, 1).", "In r²SCAN the valence-band top is at Γ, where G₀W₀'s band is too near its own top to tell which is higher.", "On 16 k-points, with the screening and the empty bands cut off at 100 eV, G₀W₀'s gap is an unconverged 5.34 eV. Extrapolating the mesh, from 8 and 16 points, changes that by 0.00 eV. Extrapolating the basis, by runs with harder PAW files and cutoffs of up to 260 eV on a coarser mesh, and by a remainder that is fitted to higher cutoffs in small cells, changes it by +0.38 eV. The numerical error is about ±0.08 eV, mostly from the basis."]}, "run_times": {"this_property": ["G₀W₀@r²SCAN quasiparticle energies with their ground state, 2 runs (22 atoms, 791 bands, 100 eV screening cutoff): 14 s (1 k-point) and 54 s (2×2×2 k-mesh) on 4 vCPUs (Intel Xeon).", "G₀W₀@r²SCAN quasiparticle energies with their ground state (22 atoms, 16 k-points, 791 bands, 100 eV screening cutoff): 47 s on 16 vCPUs (Intel Xeon).", "G₀W₀@r²SCAN quasiparticle energies with their ground state, 2 runs (22 atoms, 1 k-point): 3.2 min (844 bands, 105 eV screening cutoff) and 25 min (1,577 bands, 165 eV screening cutoff) on 4 vCPUs (Intel Xeon).", "G₀W₀@r²SCAN quasiparticle energies with their ground state (22 atoms, 1 k-point, 3,034 bands, 260 eV screening cutoff): 5.4 min on 16 vCPUs (Intel Xeon).", "r²SCAN single point with band energies (22 atoms, 3×3×3 k-mesh, bands at 2 k-points): 11 s on 4 vCPUs (Intel Xeon).", "r²SCAN+SOC single point with band energies (22 atoms, 3×3×3 k-mesh, with a search for the band edges over many further k-points): 11 s on 16 vCPUs (Intel Xeon).", "Together these used 3.7 vCPU-hours."]}}